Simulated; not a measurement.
{"formula": "TlScSnCl6", "space_group": "P312", "property": "relaxed structure and formation energy", "method": {"name": "r²SCAN+rVV10", "program": "our DFT code"}, "notes": ["A learned potential took the relaxation's first steps, and DFT finished it. No distortion of lower symmetry was looked for, except any that an order of spins or orbitals brings, so the crystal may be unstable against one.", "The values with spin–orbit coupling rest on a further run, with no atom moved. All the others leave it out. In our tests on six compounds, our DFT code and VASP differed by 0.01 eV per atom on average in the coupling's effect on the formation energy.", "The hull is built from a list of measured and predicted phases of these elements, in the same method. Most of those were relaxed by a learned potential and then loosely by DFT, which in a few left the potential's cell as it was.", "In our tests the cohesive energies of 22 transition metals missed by 0.4 eV per atom on average, and a compound carries its elements' errors in proportion.", "Without spin–orbit coupling, which lowers free atoms of Tl, Pb, Bi and Po, the cohesive energy is too high.", "Our list of phases has no other structure of this formula, so none was compared.", "The gap of a halide in r²SCAN+rVV10 is typically 25 to 35% too narrow, by our tests."], "values": {"formation_energy_eV_per_atom": -1.767, "energy_above_hull_meV_per_atom": 43, "cohesive_energy_eV_per_atom": 3.76, "band_gap_eV": 3.14, "gap_is_direct": false, "least_direct_gap_eV": 3.25, "density_g_per_cm3": 3.52, "volume_Å3_per_atom": 30.48, "magnetic_order": "none", "formation_energy_with_spin_orbit_eV_per_atom": -1.742, "band_gap_with_spin_orbit_eV": 3.07, "least_direct_gap_with_spin_orbit_eV": 3.19, "dimensions_of_bonding": 3, "is_polar": false, "nearest_neighbours_Å": {"Sc–Cl": 2.5, "Sn–Cl": 2.82, "Tl–Cl": 3.15}, "neighbours": {"Tl": "6 Cl at 3.15 Å [TlCl₆ octahedron, angles 83 to 94°]", "Sc": "6 Cl at 2.50 Å [ScCl₆ octahedron, angles 87 to 95°]", "Sn": "6 Cl at 2.82 Å [SnCl₆ octahedron, angles 75 to 96°]", "Cl": "1 Sc at 2.50 Å, 1 Sn at 2.82 Å and 1 Tl at 3.15 Å"}, "lowest_mixture_of_other_formulas": [{"formula": "TlSn2Cl5", "space_group": "I4/mcm", "share_of_atoms": 0.444, "formation_energy_eV_per_atom": -1.239, "structure_is_by_analogy": true}, {"formula": "ScCl3", "space_group": "R-3", "share_of_atoms": 0.37, "formation_energy_eV_per_atom": -2.51, "structure_is_from": "the Materials Project"}, {"formula": "Tl3ScCl6", "space_group": "P4_2/m", "share_of_atoms": 0.185, "formation_energy_eV_per_atom": -1.779, "structure_is_by_analogy": true}], "energy_above_that_mixture_meV_per_atom": 43}, "structure": {"cell": {"a": 7.027, "c": 6.415}, "sites": [["Tl", "1a", 0, 0, 0], ["Sc", "1d", "1/3", "2/3", 0.5], ["Sn", "1f", "2/3", "1/3", 0.5], ["Cl", "6l", 0.0346, 0.3887, 0.2731]], "relaxed_in": "r²SCAN+rVV10", "before_relaxation": {"source": "a calculated one from the Alexandria database", "space_group": "P312", "cell": {"a": 7.089, "c": 6.802}, "sites": [["Tl", "1a", 0, 0, 0], ["Sc", "1d", "1/3", "2/3", 0.5], ["Sn", "1f", "2/3", "1/3", 0.5], ["Cl", "6l", 0.0356, 0.3873, 0.2851]]}}, "notes_on_the_results": {"notes": ["Through its 6 Cl, Tl shares corners with 6 Sc and 6 Sn. Through its 6 Cl, Sc shares edges with 3 Sn, and corners with 6 Tl. Through its 6 Cl, Sn shares edges with 3 Sc, and corners with 6 Tl.", "The formation energy is relative to hcp Tl, hcp Sc (ferromagnetic in r²SCAN+rVV10, unlike the real metal; the moments lower that metal by about 40 meV per Sc atom), grey Sn and Cl₂ molecules.", "No moments survive from a start with parallel spins.", "The band gap is indirect, from Γ to a point near k = (0.18, 0.18, 0.47). The least direct gap lies at a point near k = (0, 0, 0.11). Here k is in the reciprocal axes of the conventional cell."], "on_the_method": {"known_error": "On compounds with a large volume per atom in our tests, it missed measured formation enthalpies by 0.06 eV per atom and volumes by 1.7% on average. Its competing phases and elements may have used any of our builds. Put on one zero, their energies agreed within 0.13 meV per atom in nine of ten, but about one magnetic run in fifty ended in another state."}}, "run_times": {"relaxation_and_ground_state": ["The learned potential PET-MAD, first guess at the structure, which DFT may not use (9 atoms): 15 s on 4 vCPUs (AMD EPYC).", "Our DFT code, r²SCAN+rVV10 single point, 2 runs (9 atoms): 8 s (3×3×3 k-mesh) and 23 s (4×4×4 k-mesh, spin-polarised) on 4 vCPUs (Intel Xeon).", "Our DFT code, r²SCAN+rVV10 relaxation (9 atoms, 4×4×4 k-mesh, 7 steps): 29 s on 4 vCPUs (Intel Xeon).", "Our DFT code, r²SCAN+rVV10 relaxation (9 atoms, 150 k-points, 2 steps): 4 s on 16 vCPUs (AMD EPYC).", "Our DFT code, r²SCAN+rVV10 single point with band energies, 3 runs (9 atoms, 4×4×4 k-mesh): from 20 s (bands at 45 k-points) to 25 s (bands at 49 k-points) on 4 vCPUs (Intel Xeon), summing to 67 s.", "Our DFT code, r²SCAN+rVV10+SOC single point with band energies (9 atoms, 3×3×3 k-mesh, bands at 11 k-points): 12 s on 16 vCPUs (Intel Xeon).", "Together these used 14 vCPU-minutes."]}}